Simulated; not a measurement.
{"formula": "C24H32FeN2O10", "space_group": "P-1", "property": "relaxed structure and formation energy", "method": {"name": "r²SCAN+rVV10", "program": "dft", "known_error": "On molecular and organic crystals with hydrogen in our tests, none with a Hubbard U, it put 14 formation energies 0.1 eV per atom below their measured enthalpies, and made volumes 5% too small, on average. Its competing phases and elements may have used any of our builds. Put on one zero, their energies agreed within 0.13 meV per atom in nine of ten, but about one magnetic run in fifty ended in another state."}, "notes": ["The hull is built from a list of measured and predicted phases of these elements, in the same method. Most of those were relaxed by a learned potential and then loosely by DFT, which in a few left the potential's cell as it was.", "In our tests the cohesive energies of 22 transition metals missed by 0.4 eV per atom on average, and a compound carries its elements' errors in proportion.", "The formation energy leaves out zero-point energy, which matters with so much hydrogen.", "The cohesive energy is relative to free atoms, and not to free molecules.", "An organic compound can lie far above the hull and still keep, since its bonds change only over high barriers.", "The groups are judged by their atoms' distances, and leave out bonds to metals.", "A label such as H1 counts that element's sites, in the structure's order.", "The formation energy is relative to N₂ molecules, H₂ molecules, ferromagnetic bcc Fe, graphite and O₂ molecules.", "Our list of phases has no other structure of this formula, so none was compared.", "Without a U, the gap in r²SCAN+rVV10 of a compound with moments on an open d shell can be several times too narrow.", "r²SCAN+rVV10 can choose the wrong magnetic order, or give one to a crystal that really has none."], "caution": "Some of these results are doubtful; see the notes after them.", "structure": {"cell": {"a": 7.209, "b": 8.744, "c": 10.788, "alpha": 78.34, "beta": 72.59, "gamma": 70.5}, "sites": [["N", "2i", 0.1012, 0.2212, 0.9372], ["H", "2i", -0.0172, 0.0511, 0.6371], ["H", "2i", 0.1218, 0.2634, 0.3938], ["H", "2i", 0.1467, 0.7179, 0.7133], ["H", "2i", 0.1788, 0.727, 0.1884], ["H", "2i", 0.193, 0.9938, 0.5415], ["H", "2i", 0.2079, 0.9339, 0.7613], ["H", "2i", 0.2862, 0.4839, 0.3404], ["H", "2i", 0.2729, 0.6853, 0.4616], ["H", "2i", 0.37, 0.8991, 0.8431], ["H", "2i", 0.3337, 0.9722, 0.3052], ["H", "2i", 0.3378, 0.2111, 0.6017], ["H", "2i", 0.357, 0.5697, 0.8663], ["H", "2i", 0.3571, 0.409, 0.5373], ["H", "2i", 0.4544, 0.32, 0.0247], ["H", "2i", 0.4954, 0.2426, 0.4434], ["H", "2i", 0.4322, 0.7088, 0.3027], ["Fe", "1a", 0, 0, 0], ["C", "2i", 0.0458, 0.3555, 0.8509], ["C", "2i", 0.0739, 0.3684, 0.3251], ["C", "2i", 0.0756, 0.6211, 0.7333], ["C", "2i", 0.1082, 0.63, 0.21], ["C", "2i", 0.1382, 0.4843, 0.8226], ["C", "2i", 0.1666, 0.4943, 0.2953], ["C", "2i", 0.2432, 0.215, 0.9956], ["C", "2i", 0.2889, 0.471, 0.8859], ["C", "2i", 0.2898, 0.0703, 0.0938], ["C", "2i", 0.3413, 0.336, 0.9725], ["C", "2i", 0.38, 0.7504, 0.3999], ["C", "2i", 0.4424, 0.2794, 0.5422], ["O", "2i", 0.1279, 0.0289, 0.6289], ["O", "2i", 0.1973, 0.9645, 0.1089], ["O", "2i", 0.2426, 0.8801, 0.8453], ["O", "2i", 0.2668, 0.9198, 0.3895], ["O", "2i", 0.4127, 0.0594, 0.1587]], "relaxed_in": "r²SCAN+rVV10", "before_relaxation": {"source": "a measured one from the Crystallography Open Database", "space_group": "P-1", "cell": {"a": 7.299, "b": 9.057, "c": 11.092, "alpha": 77.88, "beta": 73.69, "gamma": 71.85}, "sites": [["N", "2i", 0.1048, 0.2213, 0.9417], ["H", "2i", 0.0174, 0.0493, 0.6267], ["H", "2i", 0.1081, 0.2938, 0.3747], ["H", "2i", 0.1258, 0.6915, 0.7296], ["H", "2i", 0.1523, 0.7193, 0.1901], ["H", "2i", 0.176, 0.9849, 0.5542], ["H", "2i", 0.2015, 0.9266, 0.7777], ["H", "2i", 0.239, 0.5069, 0.3313], ["H", "2i", 0.3175, 0.6919, 0.4475], ["H", "2i", 0.328, 0.9077, 0.8483], ["H", "2i", 0.337, 0.9718, 0.322], ["H", "2i", 0.3425, 0.216, 0.5933], ["H", "2i", 0.3417, 0.5517, 0.8777], ["H", "2i", 0.3523, 0.3919, 0.5394], ["H", "2i", 0.4308, 0.3226, 0.0198], ["H", "2i", 0.4711, 0.2285, 0.467], ["H", "2i", 0.4716, 0.7206, 0.3137], ["Fe", "1a", 0, 0, 0], ["C", "2i", 0.0508, 0.3514, 0.8564], ["C", "2i", 0.0663, 0.3845, 0.3154], ["C", "2i", 0.0765, 0.6091, 0.7431], ["C", "2i", 0.0977, 0.6382, 0.2054], ["C", "2i", 0.1394, 0.4769, 0.8305], ["C", "2i", 0.1535, 0.5087, 0.2893], ["C", "2i", 0.2427, 0.2158, 0.9996], ["C", "2i", 0.2867, 0.4646, 0.8944], ["C", "2i", 0.2902, 0.0729, 0.0967], ["C", "2i", 0.339, 0.3346, 0.9779], ["C", "2i", 0.4034, 0.7572, 0.3984], ["C", "2i", 0.4364, 0.2717, 0.541], ["O", "2i", 0.122, 0.0092, 0.6295], ["O", "2i", 0.2031, 0.9689, 0.1094], ["O", "2i", 0.2296, 0.8955, 0.8513], ["O", "2i", 0.287, 0.9145, 0.392], ["O", "2i", 0.4085, 0.0681, 0.1603]]}}, "values": {"formation_energy_eV_per_atom": -0.412, "energy_above_hull_meV_per_atom": 132, "cohesive_energy_eV_per_atom": 4.8, "band_gap_eV": 0.54, "gap_is_direct": true, "least_direct_gap_eV": 0.54, "density_g_per_cm3": 1.54, "volume_Å3_per_atom": 8.81, "magnetic_order": "ferromagnetic", "kind_of_order_is_decided_in_this_method": false, "net_moment_μB_per_formula_unit": 4.0, "covalent_groups_of_non_metals_per_formula_unit": {"C10H6NO2": 2, "H2O": 4, "C2H6O": 2}, "dimensions_of_bonding": 0, "is_polar": false, "nearest_neighbours_Å": {"H–O": 0.98, "H–C": 1.08, "C–O": 1.25, "N–C": 1.33, "C–C": 1.37, "Fe–O": 2.01}, "neighbours": {"N": "2 C at 1.33 and 1.37 Å (118° apart) and 1 Fe at 2.20 Å", "H1 and H5": "1 O at 0.98 Å, facing 1 O at 1.75 to 1.83 Å (O–H···O 166 to 169°)", "H2, H3, H4, H7, H8, H11, H12, H13, H14, H15 and H16": "1 C at 1.08 to 1.10 Å", "H6, H9 and H10": "1 O at 0.98 to 0.99 Å, facing 1 O at 1.63 to 1.72 Å (O–H···O 171 to 177°)", "Fe": "4 O (2 at 2.01 and 2 at 2.16 Å) and 2 N at 2.20 Å [FeO₄N₂ octahedron, angles 78 to 102°]", "C1 and C7": "1 N at 1.33 to 1.37 Å and 2 C at 1.40 to 1.49 Å", "C2, C3, C4, C6, C8 and C10": "1 H at 1.08 to 1.09 Å and 2 C at 1.37 to 1.41 Å (C–C–C 119 to 121°)", "C5": "3 C (2 at 1.41 and 1 at 1.43 Å)", "C9": "2 O at 1.25 and 1.27 Å (123° apart) and 1 C at 1.49 Å", "C11": "2 H at 1.09 and 1.10 Å (108° apart), 1 O at 1.43 Å and 1 C at 1.51 Å (O–C–C 112°)", "C12": "3 H at 1.09 Å and 1 C at 1.51 Å", "O1": "2 H at 0.98 Å (104° apart)", "O2": "1 C at 1.27 Å and 1 Fe at 2.01 Å (C–O–Fe 119°)", "O3": "2 H at 0.98 and 0.99 Å (107° apart) and 1 Fe at 2.16 Å", "O4": "1 H at 0.99 Å and 1 C at 1.43 Å", "O5": "1 C at 1.25 Å"}, "lowest_mixture_of_other_formulas": [{"formula": "C", "share_of_atoms": 0.316}, {"formula": "H2O", "space_group": "R-3", "share_of_atoms": 0.29, "formation_energy_eV_per_atom": -1.067, "structure_is_from": "the Materials Project"}, {"formula": "NH3·H2O", "space_group": "Pbca", "share_of_atoms": 0.203, "formation_energy_eV_per_atom": -0.675}, {"formula": "CH4", "space_group": "I-43m", "share_of_atoms": 0.157, "formation_energy_eV_per_atom": -0.258, "structure_is_from": "the Materials Project"}, {"formula": "Fe3O4", "space_group": "Fd-3m", "share_of_atoms": 0.034, "formation_energy_eV_per_atom": -1.677, "structure_is_from": "the Materials Project"}], "energy_above_that_mixture_meV_per_atom": 132}, "measured": ["Measured at 296 K: a = 7.299 Å, b = 9.057 Å, c = 11.092 Å, α = 77.88°, β = 73.69° and γ = 71.85° (Okabe and Makino, Acta Crystallographica C, 1998; COD 2007612). The relaxed volume is 8.3% smaller. In the measured cell, the relaxed fractional coordinates put every atom but H within 0.20 Å of its measured place, and every H within 0.40 Å. A measured place of H is often rough, above all where it was found with X-rays, which hardly see H and put it too near the atom that it is bonded to."], "notes_on_the_results": {"notes": ["DFT reaches this structure both by itself and after a learned potential has taken the relaxation's first steps. No distortion of lower symmetry was looked for, except any that an order of spins or orbitals brings, so the crystal may be unstable against one.", "Another state ties with parallel spins, which are shown by convention.", "Its volume ends 8% smaller than in the measured structure from which it began. The calculation leaves out thermal and zero-point expansion.", "The strongest bonds, judged by their lengths, form separate FeC₂₀O₆N₂H₁₆, C₂H₆O and H₂O groups, and the shortest contact between those is H–O at 1.63 Å. Between atoms other than H it is O–O at 2.62 Å.", "The magnetic order is undecided, since the lowest states are too close to rank with confidence. The spins lie 7.2 Å or more apart and hardly couple, so they would be paramagnetic at all but the lowest temperatures.", "The gap depends on the order: in r²SCAN+rVV10 and on the same k-points, another state, with opposed spins and no net moment, has a gap that is 0.07 eV wider.", "The band gap is direct, at the zone-boundary point k = (0, 0.5, 0). Both edges of the gap belong to the minority spin. Here k is in the reciprocal axes of the conventional cell."]}, "run_times": {"relaxation_and_ground_state": ["The learned potential PET-OMat, first guess at the structure, which DFT may not use (69 atoms): 57 s on 4 vCPUs (AMD EPYC).", "r²SCAN+rVV10 single point, 20 runs: from 13 s (69 atoms, 24 k-points, light settings) to 1.9 min (69 atoms, 96 k-points, spin-polarised) on 16 vCPUs (Intel Xeon), summing to 15 min.", "r²SCAN+rVV10 relaxation, 10 runs: from 44 s (69 atoms, 72 k-points, 2 steps) to 5.2 min (69 atoms, 32 k-points, spin-polarised, 15 steps) on 16 vCPUs (Intel Xeon), summing to 22 min.", "r²SCAN+rVV10 single point with band energies, 2 runs (69 atoms, 72 k-points, spin-polarised): 95 s (bands at 22 k-points) and 4.0 min (bands at 149 k-points) on 16 vCPUs (Intel Xeon).", "Together these used 11 vCPU-hours."]}}